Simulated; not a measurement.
{"series": "Capture at the levels of v_In in bixbyite In₂O₃", "what_changes": "the charge", "about": "These values are gathered from the members' own records, and the series may have further members that aren't given here. A pair of members is compared in the methods that have both. The methods disagree on it if two put it in opposite orders, each by more than any stated margin, and it's otherwise too close to tell if one is within that margin. Signs are counted likewise. A percentage is null where the mean size is within the margin. Agreement between methods doesn't show that they're right.", "quantities": [{"quantity": "the level above the valence band, in eV", "methods_and_checks": ["DFT, in supercells of 120 to 224 sites, with the screened hybrid HSE06, r²SCAN with 1/ε∞ of exact exchange (DD-r²SCAN), the middle-range hybrid HISS and plain r²SCAN. Each has its own band edges and its own curves, along the line between the two charges' minima. A small v is a vacancy. HSE06's levels passed their lab check, missing 55 measured ones, mostly in Si, Ge and GaN, by 0.13 eV on average (10% of the gap), while HISS's and r²SCAN's failed it. HSE06's differences within a host missed by 0.14 eV, nearly their own mean size, its only three in oxides were about 0.4 eV too shallow, and no gate oxide or silicon nitride was checked."], "members": [{"member": "(+2/+1)", "note": "It lies on site 2 of In's 2 kinds (6 O at a mean 2.19 Å in the crystal). Its own record has further notes. It's outside the gap in r²SCAN. The search for starts, in HSE06 or r²SCAN, met a state well under its own lowest v_In(+1), at this charge or another, in which the host had rearranged further or another defect had formed. That state wasn't taken as a start.", "HSE06": 0.57, "DD-r²SCAN": 1.14, "HISS": 1.11}, {"member": "(+1/0)", "note": "It lies on site 2 of In's 2 kinds (6 O at a mean 2.19 Å in the crystal). Its own record has further notes. The search for starts, in HSE06 or r²SCAN, met a state well under its own lowest v_In(+1), at this charge or another, in which the host had rearranged further or another defect had formed. That state wasn't taken as a start.", "HSE06": 0.83, "DD-r²SCAN": 1.41, "HISS": 1.37}, {"member": "(0/-1)", "note": "It lies on site 2 of In's 2 kinds (6 O at a mean 2.19 Å in the crystal). -1 is never the stable charge. Its own record has further notes.", "HSE06": 2.13, "DD-r²SCAN": 2.59, "HISS": 2.62, "r²SCAN": 1.31}, {"member": "(-2/-3)", "note": "It lies on site 1 of In's 2 kinds (6 O at a mean 2.18 Å in the crystal). -2 is never the stable charge. Its own record has further notes.", "HSE06": 1.74, "DD-r²SCAN": 2.32, "HISS": 2.27, "r²SCAN": 1.12}]}, {"quantity": "the mean of the two charges' relaxation energies, in eV", "methods_and_checks": ["DFT, in supercells of 120 to 224 sites, with the screened hybrid HSE06, r²SCAN with 1/ε∞ of exact exchange (DD-r²SCAN), the middle-range hybrid HISS and plain r²SCAN. Each has its own band edges and its own curves, along the line between the two charges' minima. A small v is a vacancy. These missed their lab check: 20 in HSE06, mostly in GaN, were too large by 0.17 eV on average (53% of their mean), as an offset and not a factor, though changes within a host were good to 28%."], "members": [{"member": "(+2/+1)", "note": "It lies on site 2 of In's 2 kinds (6 O at a mean 2.19 Å in the crystal). Its own record has further notes. r²SCAN's rests on an extended curve.", "HSE06": 0.99, "DD-r²SCAN": 1.12, "HISS": 1.23, "r²SCAN": 0.42}, {"member": "(+1/0)", "note": "It lies on site 2 of In's 2 kinds (6 O at a mean 2.19 Å in the crystal). Its own record has further notes.", "HSE06": 0.96, "DD-r²SCAN": 1.12, "HISS": 1.23, "r²SCAN": 0.41}, {"member": "(0/-1)", "note": "It lies on site 2 of In's 2 kinds (6 O at a mean 2.19 Å in the crystal). -1 is never the stable charge. Its own record has further notes.", "HSE06": 1.43, "DD-r²SCAN": 1.52, "HISS": 1.61, "r²SCAN": 1.08}, {"member": "(-2/-3)", "note": "It lies on site 1 of In's 2 kinds (6 O at a mean 2.18 Å in the crystal). -2 is never the stable charge. Its own record has further notes.", "HSE06": 1.02, "DD-r²SCAN": 1.18, "HISS": 1.29, "r²SCAN": 0.38}], "agreement": {"margin": 0.03, "all methods": {"on_each_member's_sign": {"agree": 4, "disagree": 0}}, "DD-r²SCAN against HSE06": {"on_each_member's_sign": {"agree": 4, "disagree": 0}, "on_each_pair's_order": {"agree": 4, "disagree": 0}, "mean_difference": 0.135, "mean_absolute_difference_as_percent_of_the_mean_size": 12.3, "mean_absolute_difference_in_changes_between_members_as_percent_of_their_mean_size": 16.7}, "HISS against HSE06": {"on_each_member's_sign": {"agree": 4, "disagree": 0}, "on_each_pair's_order": {"agree": 4, "disagree": 0}, "mean_difference": 0.24, "mean_absolute_difference_as_percent_of_the_mean_size": 21.8, "mean_absolute_difference_in_changes_between_members_as_percent_of_their_mean_size": 20.8}, "r²SCAN against HSE06": {"on_each_member's_sign": {"agree": 4, "disagree": 0}, "on_each_pair's_order": {"disagree": 0}, "mean_difference": -0.527, "mean_absolute_difference_as_percent_of_the_mean_size": 48.0, "mean_absolute_difference_in_changes_between_members_as_percent_of_their_mean_size": 61.8}}}, {"quantity": "the classical barrier to capturing an electron, in eV, where the level is in the gap and the curves give one under 2.5", "methods_and_checks": ["DFT, in supercells of 120 to 224 sites, with the screened hybrid HSE06, r²SCAN with 1/ε∞ of exact exchange (DD-r²SCAN), the middle-range hybrid HISS and plain r²SCAN. Each has its own band edges and its own curves, along the line between the two charges' minima. A small v is a vacancy. These missed their lab check: half of 16 in HSE06 were 0.12 to 2.3 eV where the measured activation energy is under 0.09, so a high one doesn't show that the real capture is slow."], "members": [{"member": "(+2/+1)", "note": "It lies on site 2 of In's 2 kinds (6 O at a mean 2.19 Å in the crystal). Its own record has further notes. HSE06's, DD-r²SCAN's and HISS's rest on an extended curve."}, {"member": "(+1/0)", "note": "It lies on site 2 of In's 2 kinds (6 O at a mean 2.19 Å in the crystal). Its own record has further notes."}, {"member": "(0/-1)", "note": "It lies on site 2 of In's 2 kinds (6 O at a mean 2.19 Å in the crystal). -1 is never the stable charge. Its own record has further notes.", "DD-r²SCAN": 0.06, "HISS": 0.08}, {"member": "(-2/-3)", "note": "It lies on site 1 of In's 2 kinds (6 O at a mean 2.18 Å in the crystal). -2 is never the stable charge. Its own record has further notes.", "HSE06": 0.02, "DD-r²SCAN": 0.0, "HISS": 0.0, "r²SCAN": 0.01}]}, {"quantity": "the classical barrier to capturing a hole, in eV, where the level is in the gap and the curves give one under 2.5", "methods_and_checks": ["DFT, in supercells of 120 to 224 sites, with the screened hybrid HSE06, r²SCAN with 1/ε∞ of exact exchange (DD-r²SCAN), the middle-range hybrid HISS and plain r²SCAN. Each has its own band edges and its own curves, along the line between the two charges' minima. A small v is a vacancy. These missed their lab check: half of 16 in HSE06 were 0.12 to 2.3 eV where the measured activation energy is under 0.09, so a high one doesn't show that the real capture is slow."], "members": [{"member": "(+2/+1)", "note": "It lies on site 2 of In's 2 kinds (6 O at a mean 2.19 Å in the crystal). Its own record has further notes. DD-r²SCAN's rests on an extended curve.", "HSE06": 0.04, "DD-r²SCAN": 0.0, "HISS": 0.0}, {"member": "(+1/0)", "note": "It lies on site 2 of In's 2 kinds (6 O at a mean 2.19 Å in the crystal). Its own record has further notes. HSE06's, DD-r²SCAN's and HISS's rest on an extended curve.", "HSE06": 0.0, "DD-r²SCAN": 0.05, "HISS": 0.01, "r²SCAN": 0.01}, {"member": "(0/-1)", "note": "It lies on site 2 of In's 2 kinds (6 O at a mean 2.19 Å in the crystal). -1 is never the stable charge. Its own record has further notes. HSE06's, DD-r²SCAN's and r²SCAN's rest on an extended curve.", "r²SCAN": 0.08}, {"member": "(-2/-3)", "note": "It lies on site 1 of In's 2 kinds (6 O at a mean 2.18 Å in the crystal). -2 is never the stable charge. Its own record has further notes. HSE06's, DD-r²SCAN's, HISS's and r²SCAN's rest on an extended curve."}]}]}